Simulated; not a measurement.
{"formula": "Sr2MnF6", "space_group": "P4_2/mnm", "property": "relaxed structure and formation energy", "method": {"name": "r²SCAN+U (U = 1.7 eV on Mn)", "program": "dft", "known_error": "On oxides and halides with a U in our tests, it missed measured formation enthalpies by 0.03 eV per atom and volumes by 1% on average. Its competing phases and elements may have used any of our builds. Put on one zero, their energies agreed within 0.13 meV per atom in nine of ten, but about one magnetic run in fifty ended in another state."}, "notes": ["A learned potential took the relaxation's first steps, and DFT finished it. No distortion of lower symmetry was looked for, except any that an order of spins or orbitals brings, so the crystal may be unstable against one.", "The hull is built from a list of measured and predicted phases of these elements, in the same method. Most of those were relaxed by a learned potential and then loosely by DFT, which in a few left the potential's cell as it was.", "The energies of the metals with a U, and of O₂, F₂ and Cl₂, each have a shift that is fitted to measured formation enthalpies.", "In our tests on fluorides of Cr and Co, the method favoured the metal's higher valence by about 0.2 eV per metal atom, which bears on the energy above the hull.", "A label such as F1 counts that element's sites, in the structure's order.", "The formation energy is relative to fcc Sr (ferromagnetic in r²SCAN, unlike the real metal; the moments lower that metal by about 8 meV per Sr atom), Mn's fitted energy and F₂'s fitted energy.", "Our list of phases has no other structure of this formula, so none was compared.", "In our tests on five chlorides and bromides, the gap in r²SCAN with a U was up to 1.5 eV too narrow. We have tested no fluoride, whose gap may be several eV too narrow.", "r²SCAN+U can choose the wrong magnetic order, or give one to a crystal that really has none."], "caution": "Some of these results are doubtful; see the notes after them.", "structure": {"cell": {"a": 5.299, "c": 10.972}, "sites": [["Sr", "4e", 0, 0, 0.3345], ["Mn", "2a", 0, 0, 0], ["F", "4f", 0.2849, 0.2849, 0], ["F", "8j", 0.318, 0.318, 0.3485]], "relaxed_in": "r²SCAN+U (U = 1.7 eV on Mn)", "before_relaxation": {"source": "a calculated one from the Alexandria database", "space_group": "P4_2/mnm", "cell": {"a": 5.369, "c": 11.056}, "sites": [["Sr", "4e", 0, 0, 0.3344], ["Mn", "2a", 0, 0, 0], ["F", "4f", 0.2846, 0.2846, 0], ["F", "8j", 0.3171, 0.3171, 0.3477]]}}, "values": {"formation_energy_eV_per_atom": -3.717, "energy_above_hull_meV_per_atom": 104, "band_gap_eV": 3.91, "gap_is_direct": false, "least_direct_gap_eV": 4.03, "density_g_per_cm3": 3.71, "volume_Å3_per_atom": 17.11, "magnetic_order": "ferromagnetic", "kind_of_order_is_decided_in_this_method": false, "net_moment_μB_per_formula_unit": 5.0, "dimensions_of_bonding": 3, "is_polar": false, "nearest_neighbours_Å": {"Mn–F": 2.13, "Sr–F": 2.39}, "neighbours": {"Sr": "6 F (2 at 2.39 and 4 at 2.43 Å) [SrF₆ octahedron, angles 68 to 104°]", "Mn": "6 F (2 at 2.13 and 4 at 2.15 Å) [MnF₆ octahedron, angles 79 to 101°]", "F1": "1 Mn at 2.13 Å and 2 Sr at 2.43 Å", "F2": "1 Mn at 2.15 Å and 2 Sr at 2.39 and 2.43 Å"}, "shortest_distances_of_other_pairs_Å": {"Sr–Sr": 3.63, "Sr–Mn": 3.67}, "lowest_mixture_of_other_formulas": [{"formula": "SrF2", "space_group": "Fm-3m", "share_of_atoms": 0.667, "formation_energy_eV_per_atom": -4.254, "structure_is_from": "the Materials Project"}, {"formula": "MnF2", "space_group": "P4_2/mnm", "share_of_atoms": 0.333, "formation_energy_eV_per_atom": -2.953, "structure_is_from": "the Materials Project"}], "energy_above_that_mixture_meV_per_atom": 104}, "notes_on_the_results": {"notes": ["The lowest orders that were compared lie within 1 meV per magnetic atom of each other, so in this method the crystal would order only below about 10 K, if at all, unless other pairs of spins couple more strongly.", "Through its 6 F, Sr shares edges with 1 Sr and 1 Mn, and corners with 4 Sr (Sr–F–Sr 121°) and 4 Mn. Through its 6 F, Mn shares edges with 2 Sr, and corners with 8 Sr.", "The magnetic order is undecided, since the lowest states are too close to rank with confidence.", "The gap depends on the order: in r²SCAN+U and on the same k-points, another state, with opposed spins and no net moment, has a gap that is 0.18 eV wider.", "Occupations of the d shells' natural orbitals, out of 1 for each spin, with U = 1.7 eV on Mn: Mn, majority 1.00 × 4, 0.99 and minority 0.07, 0.06, 0.02 × 3.", "The band gap is indirect, from R to Γ. Both edges of the gap belong to the majority spin. The least direct gap within one spin lies at Γ."]}, "run_times": {"relaxation_and_ground_state": ["The learned potential PET-OMat, first guess at the structure, which DFT may not use (18 atoms): 10 s on 4 vCPUs (AMD EPYC).", "r²SCAN+U single point, 7 runs (spin-polarised): from 13 s (18 atoms, 36 k-points, light settings) to 30 s (18 atoms, 128 k-points) on 4 vCPUs (AMD EPYC), summing to 2.2 min.", "r²SCAN+U single point, 4 runs (spin-polarised): from 9 s (36 atoms, 3×3×3 k-mesh, light settings) to 34 s (36 atoms, 64 k-points) on 16 vCPUs (AMD EPYC), summing to 73 s.", "r²SCAN+U relaxation (18 atoms, 36 k-points, spin-polarised, 5 steps): 9 s on 16 vCPUs (AMD EPYC).", "r²SCAN+U single point with band energies, 2 runs (18 atoms, 128 k-points, spin-polarised): 12 s (bands at 15 k-points) and 16 s (bands at 43 k-points) on 16 vCPUs (AMD EPYC).", "Together these used 39 vCPU-minutes."]}}